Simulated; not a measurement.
{"property": "capture of carriers at a defect's level", "host": "monoclinic HfO₂", "formula": "HfO2", "space_group": "P2_1/c", "defect": "Ba on a site of Hf next to Ta on a site of Hf", "symbol": "Ba_Hf–Ta_Hf", "level": "(+1/0)", "series": ["Capture at the levels of Ba_Hf–Ta_Hf in monoclinic HfO₂", "Capture at the (+1/0) level of Ba_Hf in monoclinic HfO₂, alone and with a neighbouring defect", "Capture at the (+1/0) level of Ta_Hf in monoclinic HfO₂, alone and with a neighbouring defect"], "method": "Every value is calculated by DFT, and not measured, in our plane-wave PAW DFT code. Each is under its method's name: the screened hybrid HSE06; DD-r²SCAN, which is r²SCAN with a share of 1/ε∞ = 0.22 of unscreened exact exchange; the middle-range hybrid HISS; or plain r²SCAN, whose gap is too narrow. The cell has 144 sites, on r²SCAN's lattice, with one mean-value k-point and smooth cutoffs centred on 510 eV (HSE06 and HISS) and 540 eV (DD-r²SCAN and r²SCAN). Each charge's start came from a search of many sites, shapes and spins in r²SCAN and HSE06, on an earlier build. HSE06 relaxed those starts. To find two states that a downhill path joins, one charge's structure is then given the other charge and relaxed. Each method relaxed both states at those spins, and followed each along the line through the minima, with closed shells kept unpolarised. Lower electronic states were searched for at both minima's structures, and not at the other points. The points take a looser SCF tolerance than the default, which moved a test's energy by under 0.2 meV. Where the carrier leaves its orbital on the defect, the difference of the two curves is extended as a straight line. Levels have Kumagai and Oba's correction (Phys. Rev. B 89, 195205), and count from that method's own band edges. The ions beyond the cell are added, as a second vibration that a point charge displaces, to the relaxation energies, Huang–Rhys factors, light, barriers and cross-sections. Cross-sections follow Alkauskas, Yan and Van de Walle (Phys. Rev. B 90, 075202), on each method's anharmonic curves. All take HSE06's electron–phonon coupling with the bands within 26 meV of the edge, uncorrected for the cell's charge, and a point charge's Sommerfeld factor at HSE06's harmonic mean mass. That analysis is by our own code. There is no spin–orbit coupling, dispersion term, vibrational entropy or narrowing of the gap by vibrations.", "lab_check": {"result": "This kind missed most of the marks that were set before it was compared with measurements. Only its levels passed. The figures are HSE06's, mostly for Si, Ge and GaN, and no gate oxide or silicon nitride was checked.", "levels": "Passed in HSE06 and DD-r²SCAN, and missed in the other two. 55 of 57 were found, and missed by 0.13 eV on average (10% of the gap), and by up to 0.67. DD-r²SCAN's missed by 0.13, HISS's by 0.18 and r²SCAN's by 0.28. Differences within a host missed by 0.14 eV, which is 90% of their mean size, though those over 0.2 eV had the right sign in 93% of pairs. The only three in oxides (Ga₂O₃ and ZnO) were all about 0.4 eV too shallow (34 to 71% of their depth). HSE06's gaps of GaN and AlN are 8% too narrow, and the other hybrids' 5 to 16% too wide. Oxides' gaps may be further off.", "relaxation_energies": "Missed. 20 were too large by 0.17 eV on average (53% of the measured mean), as an offset and not a factor, and the other hybrids' were larger still. In GaN about 0.07 eV of that comes from how the measured ones are defined. Changes within a host were good to 28%, and those over 0.1 eV had the right sign in 96% of pairs. Ten phonon energies were 37% too low, largely as they leave out the ions beyond the cell.", "light": "Missed. All 16 energies were too low, by 0.45 eV on average (17%; DD-r²SCAN's missed by 12% and HISS's by 11%) and by up to 1.3 in ZnO, though changes over 0.2 eV within a host all had the right sign. Ten widths in GaN were within 11% on average, but their order was unreliable.", "cross_sections": "Missed badly. 30 of 44 got a value. The 16 that release under three times their relaxation energy were off by a median factor of 10, and by up to 10⁵. The other 14 were off by a median factor of about 6,000, and by up to 10¹⁰ or more, nearly all too low, as were all 7 at attractive centres.", "barriers": "Missed. The cross-sections' own had a value for only 11, which missed by 0.02 eV on average, or as much as their size. Of the 16 classical barriers on the curves, 8 were under 0.1 eV, and the rest were 0.12 to 2.3 eV. So a high barrier or a small cross-section here doesn't show that the real capture is slow."}, "known_error": "A random sample, of 69 levels of 25 defects, was repeated in HSE06 in a cell about twice as large, at one k-point. In gaps over 2 eV the levels moved by 0.3% of the gap on average, the relaxation energies by 1.5% of their mean and the barriers by 5% of theirs. In narrower gaps those were 1.3%, 7% and 27%, the last mostly in a few cases. Cross-sections typically moved under twofold, but at worst by over 10⁵ (in Ge). By the later, fuller set of those repeats, about one in nine distances between the minima, and one in seven Huang–Rhys factors, moved by 10% or more. Searching 26 crossings in all coordinates changed their barriers by about 20% of their mean, and lowered 5 by over 0.1 eV. In a small cell, VASP's HSE06 repeated 172 sums of the two relaxation energies to 0.3% of their mean in the wider gaps, and to 0.5% in the narrower. In one more it ended in another electronic state, and was 55% higher. A barrier that rests on an extended curve is rough. Searching 61 defects again, with three times the random moves, found a lower state at 7 of their 183 stable charges (4%).", "definitions": "Q is the mass-weighted distance along the straight line from the higher charge's minimum (x = 0) to the lower's (x = 1). A charge's relaxation energy is its energy at the other's structure above its own minimum. Its phonon energy is from the cell's curvature along Q about that minimum, and its Huang–Rhys factor counts the phonons in its relaxation. A barrier on the curves is the least classical energy at which the two states meet, with the carrier at its band's edge. Tunnelling or a crossing off the line can make a real activation energy far lower, and a repulsive centre's field adds to it. Marcus's is (released − λ)²/4λ, for the mean relaxation energy λ, where the two are within twofold. A capture is inverted if it releases more than the final charge's relaxation energy. Light's energies are vertical ones, between the level and that band's edge. They're given where they lie in the gap and both charges keep the carrier on the defect, and don't show that it glows. A width is at half height, for a Gaussian. It takes one vibration along the line for all those in the cell, and so is narrower than they would give wherever soft and stiff ones both take part. A cross-section is for direct capture by many phonons alone, into one final structure, and is the coefficient over √(3kT/m), with the density-of-states mass. It leaves out capture through excited or hydrogen-like states, other vibrations, Auger capture and light, so a real one can be far larger. The carrier is taken to be in its band, though many oxides trap holes by themselves. A host's atom between the sites, with an empty site beside it, has sometimes just swung aside by about 1 Å, with its bonds whole. A small v is a vacancy.", "notes_with_values_in_HSE06_unless_they_name_another_method": ["In this host HSE06 traps a hole with no defect, about 0.11 eV from its band's edge. So a defect binds one only by as much as its level is deeper than that.", "Some of these results are doubtful; see the notes after them."], "band_gap_eV": {"HSE06": 5.72, "DD-r²SCAN": 6.58, "HISS": 6.58, "r²SCAN": 4.59}, "level_above_valence_band_eV": {"HSE06": 1.46, "DD-r²SCAN": 1.77, "HISS": 2.06, "r²SCAN": 0.51}, "distance_between_the_minima_u½Å": {"HSE06": 4.72, "DD-r²SCAN": 4.47, "HISS": 4.52, "r²SCAN": 4.91}, "longest_move_of_an_atom_Å": {"HSE06": 0.45, "DD-r²SCAN": 0.42, "HISS": 0.43, "r²SCAN": 0.46}, "part_of_each_relaxation_energy_from_ions_beyond_the_cell_eV": 0.28, "states": [{"charge": 1, "net_spin_μB": 0, "structure_in_HSE06": "One O lies between the sites, with 1 O at 1.45 Å, 3 Hf at 2.08 to 2.81 Å and 1 Ba at 2.68 Å. One Ba lies 0.56 Å from a 7-fold site of Hf, with 8 O at 2.38 to 3.05 Å. One Ta lies on a 7-fold site of Hf, with 7 O at 1.85 to 2.24 Å. A 3-fold site of O is empty, 1.17 Å from the O, 1.54 Å from the Ba and 4.00 Å from the Ta.", "relaxation_energy_eV": {"HSE06": 2.2, "DD-r²SCAN": 2.33, "HISS": 2.79, "r²SCAN": 1.25}, "phonon_energy_meV": {"HSE06": 46, "DD-r²SCAN": 49, "HISS": 52, "r²SCAN": 40}, "Huang_Rhys_factor": {"HSE06": 45.0, "DD-r²SCAN": 45.0, "HISS": 52.0, "r²SCAN": 28.0}}, {"charge": 0, "net_spin_μB": 1, "structure_in_HSE06": "One Ba lies 0.37 Å from a 7-fold site of Hf, with 8 O at 2.39 to 3.29 Å. One Ta lies on a 7-fold site of Hf, with 7 O at 1.85 to 2.23 Å. Those two atoms are 3.96 Å apart.", "relaxation_energy_eV": {"HSE06": 4.02, "DD-r²SCAN": 4.15, "HISS": 4.41, "r²SCAN": 3.67}, "phonon_energy_meV": {"HSE06": 30, "DD-r²SCAN": 32, "HISS": 33, "r²SCAN": 27}, "Huang_Rhys_factor": {"HSE06": 130.0, "DD-r²SCAN": 120.0, "HISS": 130.0, "r²SCAN": 130.0}}], "electron_capture": {"reaction": "Ba_Hf–Ta_Hf(+1) + e⁻ → Ba_Hf–Ta_Hf(0)", "centre": "attractive", "energy_released_eV": {"HSE06": 4.26, "DD-r²SCAN": 4.81, "HISS": 4.52, "r²SCAN": 4.07}, "barrier_rests_on_an_extended_curve_in": "HSE06, DD-r²SCAN, HISS and r²SCAN", "barrier_on_the_curves_eV": {"HSE06": 0.01, "DD-r²SCAN": 0.04, "HISS": "0.0 to 0.1, by where the extension begins", "r²SCAN": 0.02}, "Marcus's_barrier_eV": {"HSE06": 0.11, "DD-r²SCAN": 0.19, "HISS": 0.06}, "emitted_light_eV": {"HSE06": 0.24, "DD-r²SCAN": 0.66, "HISS": 0.11, "r²SCAN": 0.41}, "no_cross_section": "No usable electron–phonon coupling was obtained."}, "hole_capture": {"reaction": "Ba_Hf–Ta_Hf(0) + h⁺ → Ba_Hf–Ta_Hf(+1)", "centre": "neutral", "energy_released_eV": {"HSE06": 1.46, "DD-r²SCAN": 1.77, "HISS": 2.06, "r²SCAN": 0.51}, "Marcus's_barrier_eV": {"HSE06": 0.22, "DD-r²SCAN": 0.17, "HISS": 0.16}, "absorbed_light_that_frees_the_carrier_eV": {"HSE06": 5.48, "DD-r²SCAN": 5.93, "HISS": 6.47, "r²SCAN": 4.18}, "direct_multiphonon_cross_section_at_300_K_cm²": {"HSE06": 4.2e-18, "DD-r²SCAN": 7.7e-17, "HISS": 3.3e-17, "r²SCAN": 5.5e-21}, "its_range_among_the_hybrids_in_decades": 1.3, "in_HSE06": {"coupling_eV_per_u½Å": 0.0054, "coupling_taken_at": "Ba_Hf–Ta_Hf(+1)", "Sommerfeld_factor_at_300_K": 1.0, "coefficient_at_300_K_cm³_per_s": 2.8e-11, "cross_section_cm²": {"150 K": 2.7e-19, "450 K": 1.6e-17}, "its_activation_energy_near_300_K_eV": 0.1}}, "agreement_between_methods": {"the_level_lies": {"in the gap's lower half": "HSE06, DD-r²SCAN, HISS and r²SCAN"}, "the_lower_barrier_on_the_curves_is": {"the electron's": "HSE06, DD-r²SCAN and r²SCAN"}, "the_electron's_capture_is": {"inverted": "HSE06, DD-r²SCAN, HISS and r²SCAN"}, "the_hole's_capture_is": {"not inverted": "HSE06, DD-r²SCAN, HISS and r²SCAN"}, "range_of_λ_among_the_hybrids_as_percent_of_its_mean": 15}, "atoms_in_HSE06": {"orbital_that_takes_the_carrier": "By Löwdin's projections at x = 0.5 and one k-point, which can make like atoms differ, it has 45% on O2 (mostly p) and 40% on O1 (mostly p), and 1% on the half of the atoms that is furthest from the defect.", "bonds_and_near_distances_that_change_most_Å_from_+1_to_0": ["O1–O2 1.446 → 2.041", "O1–Ba1 2.684 → 2.428", "O11–Ba1 3.054 → 3.291", "Hf3–O2 2.286 → 2.136", "O12–Ba1 3.375 → 3.516", "O13–Ba1 2.801 → 2.661"], "columns": "atom | place at x = 0, in Å from the defect's middle | move to x = 1, in Å | moments at x = 0 and 1, in μB | Bader charges likewise", "nearest_atoms": ["O1 | 0.83 -1.33 0.56 | -0.33 0.21 -0.21 | 0.00 0.42 | -0.77 -1.10", "Ta1 | 0.94 2.69 -0.54 | 0.01 -0.01 0.00 | 0.00 0.00 | 3.07 3.07", "Ba1 | -1.53 -0.31 -0.20 | -0.17 0.08 0.01 | 0.00 0.04 | 1.59 1.58", "O2 | 2.12 -1.34 1.22 | 0.17 -0.06 0.06 | 0.00 0.48 | -0.73 -1.08", "O3 | -0.67 1.83 -0.79 | 0.01 0.01 -0.01 | 0.00 0.00 | -1.26 -1.26", "O4 | -0.15 4.16 0.13 | 0.01 0.00 -0.01 | 0.00 0.00 | -1.31 -1.32", "O5 | 2.49 3.73 -1.47 | 0.00 -0.01 0.00 | 0.00 0.00 | -1.38 -1.38", "O6 | 0.28 3.27 -2.43 | 0.01 0.00 -0.01 | 0.00 0.00 | -1.33 -1.34", "Hf1 | 0.97 -2.89 -0.81 | 0.00 0.12 0.12 | 0.00 0.00 | 2.73 2.75", "O7 | 1.53 1.25 0.85 | 0.06 0.04 0.00 | 0.00 0.00 | -1.38 -1.38", "Hf2 | 0.47 -0.32 2.39 | 0.06 -0.07 -0.11 | 0.00 0.00 | 2.71 2.73", "O8 | 2.06 3.67 1.09 | 0.01 0.02 0.00 | 0.00 0.00 | -1.39 -1.39", "O9 | 1.98 1.10 -1.72 | -0.01 -0.01 0.00 | 0.00 0.00 | -1.40 -1.40", "O10 | -2.81 -1.65 -1.70 | -0.01 -0.02 -0.03 | 0.00 0.00 | -1.38 -1.38", "O11 | 0.06 -1.82 -2.33 | 0.05 -0.06 -0.06 | 0.00 0.00 | -1.38 -1.38", "O12 | -0.88 -3.57 -0.78 | 0.03 -0.01 -0.01 | 0.00 0.00 | -1.37 -1.37", "O13 | -3.58 1.18 0.99 | -0.03 0.01 0.01 | 0.00 0.00 | -1.39 -1.39", "Hf3 | 2.74 -3.08 2.57 | 0.01 0.03 -0.01 | 0.00 0.01 | 2.76 2.76"]}, "curves_in_HSE06": {"columns": "x | Q in u½Å | the cell's energy in eV above its own minimum, of Ba_Hf–Ta_Hf(+1) | of Ba_Hf–Ta_Hf(0). Brackets mark a point that the curve leaves out, as one charge's electrons are changing their state there or before it, and a dash one that wasn't obtained.", "points": ["-0.54 | -2.54 | 2.651 | –", "-0.42 | -1.99 | 1.442 | –", "-0.30 | -1.40 | 0.631 | –", "-0.19 | -0.90 | 0.236 | (4.134)", "0.00 | 0.00 | 0.000 | 3.732", "0.25 | 1.18 | 0.271 | 1.968", "0.50 | 2.36 | 0.856 | 0.770", "0.75 | 3.54 | 1.469 | 0.169", "1.00 | 4.72 | 1.912 | 0.000", "1.22 | 5.76 | (2.171) | 0.107", "1.53 | 7.23 | (2.507) | 0.548", "1.89 | 8.94 | (3.098) | 1.331", "2.34 | 11.02 | – | 2.746"]}, "host_crystal": {"primitive_cell_Å": ["5.1136 0.0000 -0.0068", "0.0000 5.1816 0.0000", "-0.8647 0.0000 5.2237"], "supercell_matrix": [[-1, 2, -1], [1, 2, 1], [2, -1, -1]], "nearest_image_Å": 12.4, "means_over_directions_in_r²SCAN": {"optical_permittivity": 4.55, "static_permittivity": 17.6, "mean_longitudinal_optical_phonon_meV": 83}, "masses_of_one_band_and_valley_in_HSE06": {"electron": {"density_of_states": 1.6, "harmonic_mean": 1.3}, "hole": {"density_of_states": 3.1, "harmonic_mean": 2.7}}}, "notes_on_the_results": {"notes_with_values_in_HSE06_unless_they_name_another_method": ["At the other charge's structure Ba_Hf–Ta_Hf(+1) has a lower electronic state than the one whose values are given: by 0.50 eV in HSE06 (net spin 0 μB), 0.61 eV in DD-r²SCAN (net spin 0 μB), 0.62 eV in HISS (net spin 0 μB) and 0.36 eV in r²SCAN (net spin 2 μB).", "Ba_Hf–Ta_Hf(0) is never the lowest charge (a negative U), by at least 0.06 eV: +1 and -1 are equal at 1.40 eV from the valence band's edge.", "In HISS the carrier changes its orbital on the defect between the minima. The curves keep to one orbital, so barriers beyond that change are less sure.", "In r²SCAN the relaxation energy of Ba_Hf–Ta_Hf(+1) is from a calculated point that the curves leave out, where the carrier has partly spread. The extended curve passes above it, at 1.47 eV, since the spreading lowers that point and the extension can overshoot."]}, "run_times": ["HSE06 relaxation and search for lower electronic states in our DFT code, 3 runs (144 atoms): 33 to 54 s each on one H100.", "HSE06 in our DFT code: both charges' relaxations, the points of both curves, and the searches for lower electronic states (144 atoms): 256 s on one H100.", "HSE06 relaxation of the perfect supercell, and band edges in the primitive cell, in our DFT code (144 atoms): 19 s on one H200.", "HSE06 electron–phonon couplings with the band edges in our DFT code (144 atoms): 71 s on one H100.", "DD-r²SCAN in our DFT code: both charges' relaxations, the points of both curves, and the searches for lower electronic states (144 atoms): 406 s on one H100.", "DD-r²SCAN relaxation of the perfect supercell, and band edges in the primitive cell, in our DFT code (144 atoms): 17 s on one H200.", "HISS in our DFT code: both charges' relaxations, the points of both curves, and the searches for lower electronic states (144 atoms): 396 s on one H100.", "HISS relaxation of the perfect supercell, and band edges in the primitive cell, in our DFT code (144 atoms): 49 s on one H200.", "r²SCAN in our DFT code: both charges' relaxations, the points of both curves, and the searches for lower electronic states (144 atoms): 1,568 s on 32 vCPUs (AMD EPYC 9755).", "r²SCAN relaxation of the perfect supercell, and band edges in the primitive cell, in our DFT code (144 atoms): 20 s on 32 vCPUs (AMD EPYC)."]}